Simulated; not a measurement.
{"formula": "Ni9InSn2", "space_group": "P4/mmm", "property": "magnetic ground state among collinear orders", "method": {"name": "r²SCAN", "program": "dft", "known_error": "On metals of V to Ni other than oxides and halides in our tests, it told rightly whether a magnet has a net moment or is an antiferromagnet in 82 of 96, made strong magnets' net moments 14% too large on average, and gave moments to 13 of 22 that have no magnetic order. Its competing phases and elements may have used any of our builds. Put on one zero, their energies agreed within 0.13 meV per atom in nine of ten, but about one magnetic run in fifty ended in another state."}, "notes": ["The moments are spins alone, and a site's is that within a sphere whose radius is about 0.4 of its atom's shortest bond.", "A label such as Ni1 counts that element's sites, in the structure's order.", "The values with spin–orbit coupling rest on a further run, with no atom moved and the spins started along c. All the others leave it out.", "Moments that are too large can reverse the polarisation's sign, as they do in iron.", "In our tests r²SCAN made most magnetic metals' net moments too large, a few by over half. A weak moment can be several times too large, and even a large one may not be real."], "caution": "Some of these results are doubtful; see the notes after them.", "structure": {"cell": {"a": 3.693, "c": 11.072}, "sites": [["Ni", "1a", 0, 0, 0], ["Ni", "2e", 0, 0.5, 0.5], ["Ni", "2g", 0, 0, 0.3346], ["Ni", "4i", 0, 0.5, 0.1676], ["In", "1c", 0.5, 0.5, 0], ["Sn", "2h", 0.5, 0.5, 0.3331]], "relaxed_in": "r²SCAN", "starting_structure": "a calculated one from the Alexandria database"}, "values": {"magnetic_order": "ferromagnetic", "kind_of_order_is_decided_in_this_method": false, "net_moment_μB_per_formula_unit": 1.34, "magnetisation_T": 0.1, "site_moments_μB": {"Ni1": 0.36, "Ni2": 0.04, "Ni3": 0.11, "Ni4": 0.25}, "spin_polarisation_at_fermi_level_percent": -70, "with_spin_orbit": {"sizes_of_spin_moments_μB": {"Ni": {"from": 0.07, "to": 0.36}}, "net_spin_moment_μB_per_formula_unit": 1.42}, "without_it_on_the_same_k_points": {"sizes_of_spin_moments_μB": {"Ni": {"from": 0.07, "to": 0.36}}, "net_spin_moment_μB_per_formula_unit": 1.45}, "list_of_orders": [{"order": "parallel spins", "energy_meV_per_magnetic_atom": 0}, {"order": "spins opposed in none of the Ni1–Ni1 pairs at 3.69 Å and all of the Ni4–Ni4 pairs at 7.36 Å", "energy_meV_per_magnetic_atom": 0.3}, {"order": "no moments", "energy_meV_per_magnetic_atom": 11.1}]}, "ground_state": {"method": "r²SCAN", "program": "dft", "energy_above_hull_meV_per_atom": 29}, "notes_on_the_results": {"notes": ["By their coarse meshes of k-points, the list's energies can be several meV off.", "The polarisation is averaged over about 0.1 eV, and is negative since it favours the minority spin.", "The magnetic order is undecided, since the lowest states are too close to rank with confidence. One of them has opposed spins and no net moment, and the values are for another. DFT often gives a metal weak moments that the real one lacks, so this one's may not be real.", "This is the lowest state found from 15 collinear starts. The list's distances and energies, per magnetic atom, are from rougher runs with fewer k-points, on the structure relaxed from parallel spins. With the full k-points, and relaxed only where that promised a gain, the best other state lies 0.7 meV per magnetic atom higher. The list leaves out further states, from +11.3 up. The atoms that count as magnetic here are 5/9 of the Ni."]}}